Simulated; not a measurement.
{"material": "amorphous SiO₂/largely crystalline HfO₂ with an oxide layer of 75% La and 25% P", "family": "dipole layers between amorphous silica and largely crystalline hafnia", "design": {"dopant": "La", "codopant": "P", "share": 25}, "added_cations_1e14_per_cm2": {"La": 5.44, "P": 1.81}, "method": "Learned potentials made this structure. NEP89 quenched the two films, and PET-MAD relaxed them, and then, with every mass set to 25 u, melted the middle of the stack at 5000 K, held it at 3200 K for 4.5 ps, cooled it to 1400 K in 9 ps and then to 100 K, and relaxed it. r²SCAN at 500 eV (PAW, Γ point, dipole correction) then relaxed it for up to 12 steps, towards 0.12 eV/Å. Atoms tagged 0 stayed where the potentials put them, and those tagged 2 moved as one body. The undoped stacks' and crystalline oxides' values were calculated beforehand in the DFT code, with the same PAW files. A threshold shift is the vacuum step of a blank, which is the same stack with a layer of HfO₂, less this stack's. In trials with P alone, no chain of bonds joined the silica to the hafnia in 3 of 16 cells. The shift of such a cell is that of two separate faces with the oxide between them, and not of a bonded gate stack.", "check_against_measurements": "This method missed its check: for six elements, differences between mean shifts were 0.32 V off, where 0.25 was allowed and predicting no change gives 0.44. That supports a large change's direction, and not its size. The other quantities are unchecked. No measured shift was compared for P.", "limits": "There is no silicon channel, gate metal or fixed charge, and the layer was put at the interface by hand. The potentials have no explicit long-range electrostatics. PET-MAD's energies favour large dipoles more than r²SCAN's do, so it probably exaggerates differences between layers. The slab's free faces can set its gap. The melt's height is fixed by an assumed volume for each oxide, which the added thickness mostly repeats.", "note": "This is one small glass. Its step scatters from glass to glass by 0.6 to 1.2 V, depending on the layer, so only the mean of many is a prediction. A state's shares are as the DFT code divides it among the atoms, and another division would give other shares.", "zero_of_the_shifts": "The blank only adds HfO₂ to HfO₂, which should shift nothing, yet its vacuum step lies 0.26 ± 0.05 V from that of the stack with no layer, for an unknown cause. So the zero of these shifts is unsure by about that much, and those from the blank were mostly more negative than the measured ones.", "threshold_shift_of_all_cells_V": {"mean": -0.515, "standard_error": 0.074, "cells": 128, "mean_from_the_stack_with_no_layer": -0.25}, "r2SCAN": {"vacuum_step_hafnia_less_silica_eV": -1.131, "slab_gap_eV": 4.21, "highest_filled_state_shares": {"O": 0.96, "Si": 0.0, "Hf": 0.04, "P": 0.0, "La": 0.0}, "lowest_empty_state_shares": {"O": 0.37, "Si": 0.0, "Hf": 0.47, "P": 0.0, "La": 0.16}, "threshold_shift_V": -0.514, "largest_force_left_eV_per_angstrom": 0.105, "dopants": {"La": {"effective_coordination_number": 5.46, "oxygen_bond_angstrom": 2.439, "share_of_its_oxygens_on_Si": 0.45, "share_of_its_oxygens_on_Hf": 0.5}, "P": {"effective_coordination_number": 3.99, "oxygen_bond_angstrom": 1.538, "share_of_its_oxygens_on_Si": 0.0, "share_of_its_oxygens_on_Hf": 0.75}}, "Si_O_Si_bridges": 43, "oxygens_on_one_Si": 10, "O_O_bonds": 0}, "structure_from_the_learned_potentials": {"cell_angstrom": [10.5, 10.5, 30.0], "elements": "O Si Si O O Si Si O O Si O O Si O O O O O Si O O O O O O O O O Si O O Si O O O Si Si O O O Si O O O Si O O Si O O Si Si Si O Si O O O O Si O O Si Si Si O Si Si O O O O O O Hf O Hf Hf O O O O Hf Hf O Hf O O O O O O Hf Hf O O Hf Hf O O Hf O O Hf Hf O O O O Hf Hf O O Hf O O Hf O O O O O Hf O O Hf O Hf O Hf O O O O Hf O O O Hf O O O O Hf O O P O O La O O La O O O O La O La O La O La O P", "tags": "0111010000010110100011110101010100000000111101111010001110010101110110011122112221212211122212112211221222211112112111221212121112222212112211211111111111111111111111", "positions_angstrom": [[0.079, 10.281, 7.824], [7.515, 2.107, 11.814], [7.818, 5.707, 10.693], [0.589, 2.142, 12.04], [1.404, 2.57, 7.62], [6.629, 3.12, 9.282], [5.028, 10.358, 7.188], [2.867, 2.865, 5.51], [10.083, 4.404, 7.843], [9.795, 4.608, 6.232], [2.537, 8.238, 8.592], [7.651, 2.21, 10.186], [1.362, 2.436, 5.998], [8.707, 8.504, 11.839], [4.19, 0.212, 10.964], [9.0, 10.304, 5.664], [7.456, 7.074, 9.892], [5.268, 10.115, 8.767], [1.043, 3.939, 8.42], [8.203, 4.44, 5.881], [8.527, 9.266, 9.312], [7.371, 6.058, 12.26], [5.25, 6.063, 14.645], [0.372, 8.491, 10.408], [4.459, 1.349, 6.884], [0.256, 10.035, 12.437], [0.972, 0.906, 5.608], [4.222, 8.057, 10.532], [0.024, 10.211, 6.186], [1.656, 4.43, 12.469], [4.045, 9.175, 6.655], [4.599, 1.772, 11.034], [6.815, 3.069, 7.664], [0.403, 8.743, 5.665], [2.076, 5.134, 8.025], [9.358, 0.05, 8.876], [3.682, 5.298, 8.247], [0.218, 3.483, 5.471], [10.279, 6.094, 5.782], [7.656, 1.917, 5.545], [1.743, 3.183, 11.472], [0.204, 7.438, 13.109], [9.35, 5.301, 10.776], [1.252, 3.571, 9.976], [0.621, 7.326, 6.405], [4.11, 5.445, 9.792], [5.869, 1.926, 12.098], [4.965, 9.467, 10.252], [6.429, 9.313, 10.954], [2.228, 7.192, 6.194], [10.375, 8.507, 11.965], [4.264, 2.882, 6.356], [7.805, 0.562, 6.41], [8.265, 0.832, 7.955], [10.143, 0.862, 11.736], [5.164, 2.483, 9.686], [6.804, 4.59, 9.993], [6.435, 10.212, 6.405], [4.238, 3.925, 7.613], [3.512, 6.579, 10.828], [4.31, 6.599, 7.493], [1.926, 6.614, 10.38], [3.308, 7.849, 7.203], [4.671, 7.36, 15.441], [1.198, 7.636, 9.308], [10.042, 0.782, 10.125], [7.058, 3.302, 6.093], [7.766, 8.53, 10.492], [3.85, 6.036, 12.287], [5.545, 3.432, 5.476], [0.199, 7.421, 7.989], [8.602, 0.991, 12.282], [9.46, 5.184, 18.302], [6.685, 2.748, 18.68], [4.136, 3.791, 23.003], [0.254, 3.794, 24.477], [9.484, 10.338, 17.182], [5.165, 3.984, 19.018], [5.551, 5.546, 22.52], [3.021, 5.541, 22.715], [2.696, 0.29, 24.526], [9.006, 7.314, 20.868], [6.799, 2.04, 24.103], [1.15, 4.931, 18.125], [8.273, 5.542, 22.715], [6.8, 9.04, 24.104], [1.144, 6.444, 19.639], [3.176, 5.057, 18.737], [9.402, 3.388, 16.157], [7.945, 7.29, 24.527], [5.504, 3.794, 24.475], [5.548, 2.044, 22.518], [5.999, 0.969, 18.25], [1.55, 9.039, 24.105], [4.78, 4.094, 17.01], [9.319, 9.065, 15.529], [1.55, 5.54, 24.106], [4.137, 7.292, 23.004], [3.801, 7.362, 20.781], [1.38, 0.792, 20.016], [1.55, 2.041, 24.103], [0.254, 0.294, 24.477], [9.389, 0.22, 20.926], [9.387, 3.791, 23.003], [9.386, 7.293, 23.004], [0.254, 7.296, 24.479], [0.299, 2.045, 22.52], [7.306, 10.151, 17.346], [6.56, 8.026, 19.551], [4.945, 9.155, 20.265], [8.499, 5.462, 20.09], [3.022, 9.04, 22.715], [6.545, 0.024, 20.153], [10.221, 2.011, 20.143], [7.946, 0.29, 24.526], [4.675, 7.186, 17.064], [2.718, 5.671, 20.543], [9.225, 3.762, 20.829], [2.695, 7.288, 24.528], [3.022, 2.043, 22.714], [1.318, 5.882, 16.414], [8.272, 9.042, 22.715], [6.288, 8.282, 17.494], [2.696, 3.79, 24.529], [3.965, 3.889, 20.864], [9.386, 0.292, 23.002], [8.973, 5.841, 14.89], [8.257, 5.025, 16.509], [3.859, 0.223, 20.923], [4.135, 0.292, 23.002], [5.504, 0.296, 24.476], [0.301, 5.546, 22.521], [8.272, 2.042, 22.713], [5.503, 7.294, 24.479], [8.065, 9.194, 20.41], [0.3, 9.044, 22.519], [6.659, 5.224, 19.567], [1.377, 3.439, 19.969], [6.801, 5.54, 24.105], [5.551, 9.044, 22.52], [4.778, 9.669, 18.376], [5.828, 8.54, 15.321], [7.946, 3.79, 24.528], [2.919, 2.014, 20.37], [7.854, 3.428, 12.639], [5.567, 1.762, 16.336], [5.413, 3.218, 15.915], [9.509, 1.428, 18.459], [3.277, 2.584, 11.525], [0.847, 8.975, 19.795], [4.217, 2.054, 18.91], [3.152, 7.536, 14.905], [9.81, 4.765, 12.95], [0.802, 9.368, 17.487], [1.152, 3.1, 17.21], [7.546, 6.876, 16.85], [6.785, 3.879, 15.588], [5.71, 4.637, 12.905], [0.923, 3.335, 14.74], [0.987, 8.112, 15.582], [9.22, 9.082, 18.853], [7.849, 7.837, 14.321], [4.509, 3.34, 14.663], [2.726, 5.053, 14.542], [0.054, 1.199, 15.897], [0.274, 2.711, 15.985]]}, "structure_after_r2SCAN": {"cell_angstrom": [10.5, 10.5, 30.0], "elements": "O Si Si O O Si Si O O Si O O Si O O O O O Si O O O O O O O O O Si O O Si O O O Si Si O O O Si O O O Si O O Si O O Si Si Si O Si O O O O Si O O Si Si Si O Si Si O O O O O O Hf O Hf Hf O O O O Hf Hf O Hf O O O O O O Hf Hf O O Hf Hf O O Hf O O Hf Hf O O O O Hf Hf O O Hf O O Hf O O O O O Hf O O Hf O Hf O Hf O O O O Hf O O O Hf O O O O Hf O O P O O La O O La O O O O La O La O La O La O P", "tags": "0111010000010110100011110101010100000000111101111010001110010101110110011122112221212211122212112211221222211112112111221212121112222212112211211111111111111111111111", "positions_angstrom": [[0.079, 10.281, 7.824], [7.382, 2.253, 11.837], [7.592, 5.793, 10.441], [0.538, 2.129, 12.08], [1.404, 2.57, 7.62], [6.518, 3.135, 9.252], [5.028, 10.358, 7.188], [2.867, 2.865, 5.51], [10.083, 4.404, 7.843], [9.795, 4.608, 6.232], [2.537, 8.238, 8.592], [7.552, 2.313, 10.213], [1.362, 2.436, 5.998], [8.658, 8.446, 11.72], [4.146, 0.264, 10.97], [9.0, 10.304, 5.664], [7.289, 7.167, 9.623], [5.268, 10.115, 8.767], [1.043, 3.939, 8.42], [8.203, 4.44, 5.881], [8.518, 9.263, 9.26], [7.103, 6.226, 11.951], [5.168, 6.807, 14.386], [0.396, 8.627, 10.372], [4.459, 1.349, 6.884], [0.067, 10.069, 12.492], [0.972, 0.906, 5.608], [4.157, 8.12, 10.552], [0.024, 10.211, 6.186], [1.393, 4.551, 12.346], [4.045, 9.175, 6.655], [4.486, 1.85, 11.05], [6.815, 3.069, 7.664], [0.403, 8.743, 5.665], [2.076, 5.134, 8.025], [9.358, 0.05, 8.876], [3.682, 5.298, 8.247], [0.218, 3.483, 5.471], [10.279, 6.094, 5.782], [7.656, 1.917, 5.545], [1.602, 3.236, 11.483], [0.22, 7.476, 13.0], [9.123, 5.39, 10.574], [1.158, 3.537, 9.958], [0.621, 7.326, 6.405], [4.042, 5.503, 9.804], [5.746, 2.03, 12.116], [4.92, 9.521, 10.261], [6.395, 9.33, 10.959], [2.228, 7.192, 6.194], [10.308, 8.555, 11.892], [4.264, 2.882, 6.356], [7.805, 0.562, 6.41], [8.265, 0.832, 7.955], [10.011, 0.934, 11.771], [5.065, 2.484, 9.667], [6.608, 4.659, 9.794], [6.435, 10.212, 6.405], [4.238, 3.925, 7.613], [3.411, 6.653, 10.791], [4.31, 6.599, 7.493], [1.829, 6.651, 10.356], [3.308, 7.849, 7.203], [4.28, 7.956, 15.132], [1.17, 7.696, 9.289], [9.95, 0.797, 10.161], [7.058, 3.302, 6.093], [7.688, 8.526, 10.385], [3.63, 6.132, 12.275], [5.545, 3.432, 5.476], [0.199, 7.421, 7.989], [8.473, 1.128, 12.309], [8.797, 5.813, 18.018], [5.991, 3.411, 18.346], [3.357, 4.426, 22.727], [-0.524, 4.429, 24.201], [8.883, 10.908, 16.96], [4.456, 4.63, 18.755], [4.773, 6.181, 22.244], [2.243, 6.176, 22.439], [1.917, 0.925, 24.249], [8.288, 7.947, 20.607], [6.021, 2.675, 23.827], [0.46, 5.678, 17.788], [7.494, 6.177, 22.439], [6.022, 9.675, 23.827], [0.418, 7.087, 19.357], [2.478, 5.726, 18.461], [8.741, 3.983, 15.948], [7.166, 7.925, 24.251], [4.726, 4.429, 24.199], [4.77, 2.679, 22.242], [5.349, 1.585, 18.06], [0.772, 9.674, 23.828], [4.036, 4.668, 16.742], [8.858, 9.604, 15.303], [0.772, 6.175, 23.829], [3.359, 7.926, 22.728], [3.014, 7.994, 20.512], [0.673, 1.47, 19.756], [0.772, 2.675, 23.827], [-0.524, 0.929, 24.2], [8.65, 0.897, 20.656], [8.609, 4.426, 22.727], [8.608, 7.928, 22.727], [-0.525, 7.931, 24.203], [-0.479, 2.68, 22.243], [6.702, 10.788, 17.144], [5.881, 8.653, 19.326], [4.231, 9.747, 20.003], [7.826, 6.109, 19.794], [2.244, 9.675, 22.439], [5.834, 0.648, 19.922], [9.52, 2.67, 19.879], [7.167, 0.925, 24.25], [4.166, 7.736, 16.748], [1.939, 6.236, 20.278], [8.478, 4.398, 20.55], [1.917, 7.923, 24.252], [2.243, 2.678, 22.438], [0.691, 6.648, 16.125], [7.494, 9.677, 22.439], [5.7, 8.911, 17.265], [1.918, 4.425, 24.252], [3.28, 4.529, 20.592], [8.608, 0.927, 22.726], [8.186, 6.258, 14.58], [7.545, 5.597, 16.286], [3.117, 0.815, 20.638], [3.357, 0.927, 22.726], [4.725, 0.93, 24.2], [-0.477, 6.181, 22.244], [7.494, 2.677, 22.437], [4.725, 7.929, 24.202], [7.393, 9.828, 20.141], [-0.478, 9.679, 22.243], [6.002, 5.868, 19.214], [0.715, 4.135, 19.821], [6.022, 6.175, 23.828], [4.772, 9.679, 22.244], [4.13, 10.264, 18.107], [5.301, 9.261, 15.118], [7.168, 4.425, 24.251], [2.225, 2.656, 20.118], [7.683, 3.601, 12.627], [4.767, 2.27, 16.135], [4.682, 3.721, 15.722], [8.842, 2.037, 18.2], [3.151, 2.652, 11.512], [0.243, 9.626, 19.616], [3.568, 2.686, 18.698], [2.784, 8.051, 14.528], [9.47, 5.147, 12.819], [0.241, 10.015, 17.302], [0.466, 3.768, 17.057], [7.005, 7.525, 16.629], [6.095, 4.325, 15.419], [5.59, 4.922, 12.971], [0.316, 3.928, 14.595], [0.64, 8.914, 15.335], [8.608, 9.687, 18.625], [7.278, 8.36, 14.143], [3.869, 3.886, 14.42], [2.2, 5.665, 14.238], [-0.544, 1.81, 15.716], [-0.375, 3.324, 15.825]]}, "run_times": ["melt and quench of 2 cells with the learned potential PET-MAD, 64 runs (166 atoms): 2,518 to 6,995 s each on 4 vCPUs (AMD EPYC, Intel Xeon).", "r²SCAN relaxation, 128 runs (166 atoms): 120 to 967 s each on 16 vCPUs (AMD EPYC, Intel Xeon).", "HSE06 single point, 4 runs (166 atoms): 465 to 1,938 s each on 16 vCPUs (AMD EPYC, Intel Xeon)."]}